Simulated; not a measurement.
{"formula": "RbZn2(BO3)Br2", "space_group": "R32", "property": "band gap", "method": {"name": "HSE06, without phonons or spin–orbit coupling, but for the values that name the coupling", "program": "dft"}, "structure": {"cell": {"a": 4.986, "c": 29.466}, "sites": [["Rb", "3a", 0, 0, 0], ["Zn", "6c", 0, 0, 0.1902], ["B", "3b", 0, 0, 0.5], ["O", "9e", 0.2759, 0, 0.5], ["Br", "6c", 0, 0, 0.2717]], "relaxed_in": "r²SCAN", "starting_structure": "a calculated one from the Open Quantum Materials Database"}, "values": {"band_gap_eV": 5.37, "gap_type": "direct", "valence_top_at": "Γ", "conduction_bottom_at": "Γ", "least_direct_gap_eV": 5.37, "band_gap_with_spin_orbit_eV": 5.37}, "measured": ["Measured: optical gap 5.79 eV (UV absorption edge)."], "ground_state": {"method": "r²SCAN", "program": "dft", "energy_above_hull_meV_per_atom": 0, "band_gap_eV": 4.3, "magnetic_order": "none"}, "notes_on_the_results": {"notes": ["Spin–orbit coupling doesn't change the gap in r²SCAN on this structure, and so is taken not to change HSE06's."], "on_the_method": {"known_error": "In our tests on crystals other than halides to which it gave 4 to 6 eV, HSE06 missed 14 measured band gaps by 0.4 eV on average, nearly always too narrow, and 28 edges of absorption by as much, either way."}}, "run_times": {"this_property": ["HSE06 single point with band energies (9 atoms, 32 k-points, bands at 1 k-point): 16 s on 16 vCPUs (AMD EPYC).", "r²SCAN+SOC single point with band energies (9 atoms, 49 k-points, with a search for the band edges over many further k-points): 21 s on 16 vCPUs (AMD EPYC).", "Together these used 9.9 vCPU-minutes.", "Of these, the runs added for a study of the band edges with spin–orbit coupling (methods run: r²SCAN+SOC) used 5.6 vCPU-minutes.", "A calculation may also rest on runs that weren't added for it."]}}